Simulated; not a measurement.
{"step": "Si2H6* → SiH3SiH2* + H*", "covered_by": "acac*, 3 in the cell, or 1.7 a nm²", "abbreviations": {"acac": "acetylacetonate, C5H7O2"}, "face": "Rh(211)", "about": "Part of a network of reactions for the thermal atomic layer deposition of Rh on itself. The slab was cut from the crystal at rev-vdW-DF2's lattice (a = 3.811 Å), and is 8.4 Å thick, with its lowest 50% of atoms held. It has (111) terraces three atoms wide, between (100) steps. In rev-vdW-DF2's tests of this slab with Cl, CO and an adatom, a finer k-mesh than the energies' moved an energy of adsorption by up to 0.02 eV (1.3%), a wider cell (where the site was the same) by 0.006 eV (0.4%), and more held layers by 0.03 eV (1.7%), where the percentages are of those energies' mean size. The clean slab has no moment in rev-vdW-DF2, but r²SCAN+rVV10 has a magnetic state that is 2 meV an atom lower, which isn't used.", "method": "Plane-wave PAW DFT in our DFT code. rev-vdW-DF2 made the structures and vibrations, from starts that learned potentials proposed, and r²SCAN+rVV10, optB88-vdW and RPBE are single points on those structures. optB88-vdW is close kin to rev-vdW-DF2, so their agreement shows little. RPBE has no dispersion, so it binds large fragments too weakly, to the slab and to each other. A star marks what is adsorbed. Energies are electronic, with no zero-point energy unless they say so. PET-MAD ran with D3 dispersion. The slab is Rh120, with its lowest 60 atoms held, in a cell of 1.78 nm² by 27.5 Å, with a dipole correction. Its k-mesh is 2×2 shifted for structures and 2×2 shifted for energies, which are extrapolated from a Gaussian smearing of 0.2 eV. Each energy had a search for lower electronic states. rev-vdW-DF2's also tested for a magnet, and the other methods have spin only where it found one. In a bond or a structure the slab's atoms are marked (s) and the layer's (l), and z is from the slab's highest atom under the layer alone. Atoms count as bonded within 1.22 times the sum of their covalent radii plus 0.1 Å, and hollows of different stacking aren't told apart. Wavenumbers are with the slab held still, so by the reduced mass the stretch of a bond to one of its atoms is too low, by up to about half where that atom is much the lighter. The layer is held still too, so the stretch of a heavy atom's bond to one of its light atoms can be several times too low. The layer's copies are spectators, and whatever the equation names is added to them. Every structure has that same count, which stay whole on the slab but are arranged anew, and its energy is taken against the layer alone, as its own search arranged it, which needn't be the lowest way. What is added can squeeze the spectators into the rest of a small cell, which can cost more than on a wide face at this coverage. Only a metal atom that is added, bare or in a complex, may bond to spectators, and not if one of its ligands is their like. Any other bond to one counts as another species, and so as another step. Whether such a layer would form, or last at a process's temperature, isn't tested here. Each reactant and product is at its lowest found, in a cell of its own with the whole layer. But Si2H6* was sought by landing the free molecule, so a lower form may lie behind a barrier. A path may pass through such a form, and the values still count from the given one.", "the_layer_alone_in_rev-vdW-DF2": {"copies_by_their_bonds": {"C to 1 Rh (×2); O to 1 Rh (×2)": 2, "C to 1 Rh (×3); O to 1 Rh (×2)": 1}}, "search": "The learned potential PET-MAD began 36 scans and 80 guesses with the bonds half made, and refined the lowest. DFT tried 2 of its lowest paths, and a lower one may exist. Moves between sites, of the spectators too, are taken to be faster than the step.", "known_errors": ["Against 15 barriers of small molecules on Ru, Rh, Ir and NiAl, derived from measurements (three are those of functionals that match molecular beams, one of them RPBE), the mean absolute error was 0.41 eV (46% of the mean size) in rev-vdW-DF2, 0.50 (55%) in r²SCAN+rVV10, 0.35 (39%) in optB88-vdW and 0.16 (18%) in RPBE. On average rev-vdW-DF2 put the 7 from the gas 0.56 eV (77%) too low, the 5 splittings on the surface 0.29 eV (31%) too low and the 3 recombinations 0.28 eV (22%) too high. In rev-vdW-DF2, 29 differences between them of over 0.2 eV (0.87 on average) were 58% off, and 86% had the right sign. So rev-vdW-DF2 missed our pass mark (0.2 eV and 25%, with differences under 50% off and 85% right in sign). RPBE met it. Trends between faces are barely tested. No measured case had a halogen, a precursor or a large ligand, or was on Mo or a silicide.", "That check is of clean faces. Among spectators only two values were checked, water's binding among O on Ru and CO's barrier to burning among O on Rh (with 0.44 of a layer, against the measured 0.5), and the mean absolute error was 0.18 eV (20% of the mean size) in rev-vdW-DF2, 0.33 (37%) in r²SCAN+rVV10, 0.18 (21%) in optB88-vdW and 0.27 (30%) in RPBE. These are too few for a pass.", "A lower arrangement may exist. A fragment that is no step's reactant has seldom had such a start.", "Of 161 random states and tops on covered faces, a search twice as long from another seed found one lower by over 0.1 eV for 29 (18%), by 1.12 eV at most, and only a higher one for 25. It found one for 1 of the 2 that had none.", "In 14 random cases with no spin in the narrower cells, VASP's r²SCAN+rVV10 gave the saddles' heights over their two ends within 0.008 eV of this program's on average (1.0% of their mean size), and 0.04 eV at worst."], "outcome": "On the lowest proposed path DFT couldn't converge this step's saddle, so the barrier is only an estimate, which may be too high or too low. The top is no stationary point: DFT relaxed it with its reacting coordinates held where PET-MAD's path was highest, and with springs on any other bond within the adsorbate that was about to part. Its distances from the slab were held too, as a first relaxation slid away from that point or was otherwise unsound. ", "reaction_energy_eV": {"covered": {"rev-vdW-DF2": -1.97, "r²SCAN+rVV10": -2.33, "optB88-vdW": -1.79, "RPBE": -1.61, "range": "0.72 eV, 37% of their mean size (0.54 eV without RPBE)", "signs": "agree"}}, "in_rev-vdW-DF2": {"apart": {"Si2H6*": "it lies clear of the slab", "H*": "H to 2 Rh", "SiH3SiH2*": "Si to 2 Rh; H to 1 Rh"}, "at_the_top": {"bonds_to_the_slab_Å": {"H8–Rh(s)": [1.78]}, "own_bonds_Å": {"Si1–H4": 1.5, "Si1–Si5": 2.34, "Si5–H7": 1.5}, "bader_charge_e": 0.04, "bader_charges_e": {"Si1": 1.99, "H2": -0.64, "H3": -0.64, "H4": -0.64, "Si5": 1.5, "H6": -0.63, "H7": -0.64, "H8": -0.25}, "work_function_eV": {"the_layer_alone": 4.52, "with_it": 4.41}, "wavenumbers_cm-1": "593i 68 82 95 118 148 227 377 423 472 479 627 687 712 840 908 919 925 1138 2110 2131 2164 2178 2187", "to_the_nearest_spectators_Å": ["Si5–H(l) 2.32", "Si5–O(l) 2.74", "H6–H(l) 3.53"]}}, "notes": ["Some of the clean face's values are from a cell of another width.", "In RPBE the reactant lies above the free molecule at this structure, so barriers and rates from that state mean little there."], "doubts": ["Some of these results are doubtful; see the notes after them."], "notes_on_the_results": {"doubts": ["On PET-MAD 45 of 56 starts of Si2H6* broke up, so it may split where it reaches the slab, as most of those starts put it in a ready hole in the layer. Its state is only the lowest that stayed whole.", "In rev-vdW-DF2 3 of 4 starts of SiH3SiH2* on the clean face didn't stay as they were. The lowest of those became SiHSiH* + 3 H*, 4.00 eV below the given state, which may be short-lived."]}, "run_times": ["a search for a fragment's layers with the learned potential PET-MAD (260 atoms): 11,988 s on 16 vCPUs (AMD EPYC).", "anneals by molecular dynamics, and relaxations with a learned potential, and not DFT (162 atoms): 139 s on one shared H100.", "relaxations with a learned potential, and not DFT (162 atoms): 3 s on one shared H100.", "rev-vdW-DF2 relaxation of a slab in our DFT code, 4 runs (162 atoms): 449 to 1,946 s each on 16 vCPUs (AMD EPYC).", "rev-vdW-DF2 single point on a slab in our DFT code, with a search for lower electronic states, 3 runs (162 to 170 atoms): 105 to 796 s each on 16 vCPUs (AMD EPYC, Intel Xeon).", "a search for a fragment's poses with the learned potential PET-MAD (128 atoms): 665 s on 16 vCPUs (Intel Xeon).", "a search for a fragment's poses among spectators with the learned potential PET-MAD (170 atoms): 2,104 s on 16 vCPUs (Intel Xeon).", "a search for a step's saddles with the learned potential PET-MAD (170 atoms): 6,571 s on 16 vCPUs (AMD EPYC).", "rev-vdW-DF2 search for a saddle and its ends in our DFT code, with the learned potential PET-MAD choosing the steps (170 atoms): 12,483 s on 16 vCPUs (Intel Xeon).", "r²SCAN+rVV10 single point on a slab in our DFT code, with a search for lower electronic states, 2 runs (162 to 170 atoms): 385 to 482 s each on 16 vCPUs (AMD EPYC, Intel Xeon).", "optB88-vdW single point on a slab in our DFT code, with a search for lower electronic states, 2 runs (162 to 170 atoms): 247 to 286 s each on 16 vCPUs (Intel Xeon).", "RPBE single point on a slab in our DFT code, with a search for lower electronic states, 2 runs (162 to 170 atoms): 85 to 145 s each on 16 vCPUs (AMD EPYC, Intel Xeon).", "rev-vdW-DF2 relaxation of a held top in our DFT code, with the learned potential PET-MAD choosing the steps (170 atoms): 889 s on 16 vCPUs (Intel Xeon).", "rev-vdW-DF2 force constants of an adsorbate by finite differences in our DFT code, 2 runs (170 atoms): 1,686 to 2,290 s each on 16 vCPUs (Intel Xeon)."]}